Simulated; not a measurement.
{"material": "amorphous Hf₈₁Ti₁₉ oxide", "family": "amorphous high-κ oxides", "design": {"base": "Hf", "second": "Ti", "second_percent": 19, "third": null, "third_percent": 0, "fourth": null, "fourth_percent": 0, "nitrogen": 0}, "nominal_atomic_percent": {"Hf": 27.0, "O": 66.67, "Ti": 6.33}, "method": "One cell of this glass, which learned potentials quenched from the melt and DFT then relaxed. One cell's values scatter about the glass's. Springs kept the hot anions from pairing. So fast a quench leaves more disorder than a real glass has, and the composition may really crystallise or unmix. VASP then calculated the cells in r²SCAN+rVV10 at one k-point, without spin. A cell counts as relaxed if no force is over 0.15 eV/Å. A learned potential proposes how the ions follow a strain or a field, and directions in which it slides are pinned. That can leave one cell's modulus a fifth too high. The moduli are Voigt's averages, an upper bound. Neighbours are counted within 1.32 times the cation's usual distance to its three nearest anions, and their means are over the cations. The mean bond length averages each kind of bond's median. The formation energy is from the elements' crystals and molecules, whose runs had their own cutoff and k-meshes, with no correction. The electrons' responses are plain r²SCAN's. The spectrum is of independent electrons on a finer mesh, with the empty bands raised by HSE06's shift. Tauc's line is fitted where α is 30,000 to 200,000 per cm, and no gap is given where it ends well below the cells' lowest transitions. The index is at 633 nm, from ε∞ in a finite field, with that spectrum's dispersion.", "check_against_measurements": {"summary": "Against measurements on dense films and bulk glasses of oxides and oxynitrides, this method's mean error, and its root-mean-square error in a change, were: density 1% low and 5% (45 cases); Young's modulus 18% low and 21% (29 cases); index 1% high and 3% (34 cases); dielectric constant κ 3% low and 37% (76 cases); Tauc gap 13% low and 23% (31 cases, and 1 with no value). Over amorphous materials of all sorts, they were 1% high and 2% for 50 bond lengths, and 1% high and 13% for 53 coordination numbers. No formation energy or thermal conductivity was compared.", "properties": {"density": {"bar": "met", "least_change_taken_as_resolved": "12%"}, "Young's modulus": {"bar": "missed, with an error in a change of 21% (23% among films), against a bar of 11% and 64% for predicting no change", "least_change_taken_as_resolved": "26%"}, "refractive index": {"bar": "missed, with an error in a change of 4.1% among films, against a bar of 3.5% and 19% for predicting no change", "least_change_taken_as_resolved": "7%"}, "dielectric constant κ": {"bar": "missed, with an error in a change of 37% (45% among films), against a bar of 15% and 90% for predicting no change", "least_change_taken_as_resolved": "57%"}, "Tauc gap": {"bar": "missed, with an error in a change of 23%, against a bar of 9% and 39% for predicting no change", "least_change_taken_as_resolved": "26%"}, "mean bond length": {"bar": "missed, with an error in a change of 2.7% among films, against a bar of 2% and 22% for predicting no change", "least_change_taken_as_resolved": "4%"}, "mean coordination number": {"bar": "missed, with an error in a change of 13% (15% among films), against a bar of 10% and 69% for predicting no change", "least_change_taken_as_resolved": "17%"}}}, "atoms_in_the_cell": {"Hf": 27, "O": 66, "Ti": 6}, "density_g_per_cm3": 8.372, "youngs_modulus_gpa": 142.119, "mean_coordination": 6.121, "mean_bond_length_angstrom": 2.069, "formation_energy_ev_per_atom": -3.658, "bulk_modulus_gpa": 118.364, "shear_modulus_gpa": 54.666, "failures": [], "structure_from_the_learned_potential": {"cubic_cell_side_angstrom": 10.708, "positions_angstrom": {"Hf": [[6.1, 5.243, 7.873], [6.784, 7.358, 4.68], [10.515, 8.177, 4.819], [10.039, 4.105, 2.437], [5.563, 2.148, 10.239], [4.977, 3.032, 5.47], [2.437, 9.287, 10.214], [0.201, 7.656, 1.804], [4.06, 0.776, 2.14], [1.55, 6.623, 7.766], [6.516, 4.065, 2.689], [7.525, 6.626, 0.935], [1.42, 1.594, 0.201], [8.067, 4.037, 5.669], [4.328, 5.974, 10.549], [0.985, 10.368, 7.585], [6.459, 9.505, 2.074], [8.307, 9.177, 7.256], [3.1, 4.011, 2.791], [3.04, 3.644, 8.147], [9.711, 1.086, 5.572], [1.162, 4.785, 10.564], [9.335, 9.693, 10.478], [0.794, 5.068, 5.068], [7.967, 1.343, 8.31], [5.702, 8.864, 9.235], [2.217, 1.103, 5.015]], "O": [[4.881, 4.469, 3.869], [4.909, 4.213, 9.356], [0.006, 5.713, 1.202], [0.057, 5.689, 9.079], [1.604, 4.588, 6.882], [5.467, 6.792, 9.002], [9.104, 7.848, 0.684], [3.324, 2.292, 6.586], [4.027, 9.897, 8.774], [1.558, 3.116, 9.454], [7.194, 7.633, 2.699], [4.494, 9.339, 2.244], [3.808, 1.907, 9.04], [2.814, 2.376, 1.493], [8.493, 0.49, 4.043], [4.571, 7.507, 4.263], [5.948, 0.697, 3.015], [5.847, 6.35, 6.191], [8.956, 2.507, 6.857], [6.858, 2.808, 4.412], [6.501, 9.395, 4.332], [9.716, 0.095, 8.53], [5.409, 2.917, 1.487], [7.478, 2.462, 9.841], [1.598, 0.341, 9.3], [7.401, 5.395, 4.301], [2.758, 10.537, 6.542], [7.778, 5.745, 9.739], [2.175, 7.876, 2.121], [0.3, 3.245, 0.871], [10.23, 9.806, 6.149], [8.2, 4.888, 1.856], [5.268, 0.988, 5.823], [5.362, 0.401, 0.479], [6.433, 8.679, 7.38], [8.486, 7.955, 5.589], [9.048, 2.357, 2.354], [6.479, 3.429, 6.896], [10.472, 0.534, 0.748], [1.192, 3.846, 3.352], [8.26, 10.369, 1.41], [9.823, 3.865, 4.677], [8.158, 5.437, 7.191], [0.151, 6.655, 6.308], [7.854, 0.289, 6.438], [10.611, 6.422, 3.68], [9.24, 7.996, 8.62], [3.175, 7.088, 6.761], [1.771, 8.436, 4.736], [0.772, 1.417, 6.481], [2.654, 5.547, 9.199], [2.594, 10.707, 0.88], [10.208, 9.069, 3.05], [5.708, 5.616, 1.285], [1.478, 8.542, 8.368], [0.569, 8.778, 0.104], [2.85, 5.097, 1.055], [2.936, 10.532, 3.663], [2.672, 5.455, 4.407], [3.795, 7.885, 10.475], [5.954, 1.0, 8.337], [6.461, 8.319, 0.349], [0.327, 1.035, 3.942], [7.592, 9.996, 9.28], [3.569, 2.295, 3.965], [4.306, 4.612, 6.738]], "Ti": [[6.66, 0.429, 4.674], [4.024, 6.229, 5.51], [3.128, 8.606, 3.461], [9.59, 0.668, 2.493], [9.074, 6.201, 8.613], [4.25, 0.703, 7.632]]}}, "structure_relaxed_by_dft": {"cubic_cell_side_angstrom": 10.692, "positions_angstrom": {"Hf": [[6.115, 5.245, 7.891], [6.774, 7.346, 4.673], [10.488, 8.176, 4.813], [10.021, 4.07, 2.428], [5.549, 2.15, 10.209], [4.97, 3.038, 5.465], [2.436, 9.279, 10.19], [0.197, 7.634, 1.807], [4.054, 0.791, 2.129], [1.552, 6.62, 7.76], [6.525, 4.034, 2.683], [7.503, 6.608, 0.941], [1.414, 1.589, 0.2], [8.053, 4.033, 5.668], [4.316, 5.966, 10.537], [0.973, 10.356, 7.572], [6.442, 9.484, 2.065], [8.295, 9.179, 7.241], [3.111, 4.017, 2.788], [3.026, 3.644, 8.128], [9.699, 1.114, 5.544], [1.161, 4.768, 10.557], [9.331, 9.657, 10.455], [0.791, 5.059, 5.055], [7.956, 1.351, 8.304], [5.687, 8.855, 9.212], [2.217, 1.105, 4.993]], "O": [[4.889, 4.46, 3.867], [4.913, 4.207, 9.361], [0.014, 5.686, 1.218], [0.064, 5.698, 9.081], [1.594, 4.585, 6.879], [5.428, 6.792, 8.971], [9.097, 7.806, 0.675], [3.315, 2.295, 6.566], [4.016, 9.891, 8.76], [1.56, 3.111, 9.444], [7.178, 7.619, 2.691], [4.483, 9.328, 2.244], [3.798, 1.908, 9.016], [2.805, 2.384, 1.487], [8.478, 0.461, 4.031], [4.573, 7.488, 4.262], [5.943, 0.698, 3.008], [5.863, 6.321, 6.183], [8.944, 2.513, 6.856], [6.852, 2.79, 4.42], [6.487, 9.377, 4.33], [9.704, 0.091, 8.512], [5.383, 2.891, 1.494], [7.467, 2.484, 9.832], [1.592, 0.349, 9.282], [7.396, 5.375, 4.286], [2.754, 10.53, 6.532], [7.721, 5.744, 9.699], [2.176, 7.845, 2.124], [0.279, 3.219, 0.862], [10.205, 9.807, 6.134], [8.193, 4.88, 1.848], [5.251, 0.984, 5.816], [5.354, 0.392, 0.471], [6.415, 8.67, 7.357], [8.478, 7.941, 5.583], [8.998, 2.339, 2.361], [6.466, 3.433, 6.894], [10.45, 0.516, 0.745], [1.195, 3.854, 3.335], [8.246, 10.324, 1.396], [9.814, 3.836, 4.676], [8.167, 5.433, 7.184], [0.177, 6.667, 6.289], [7.842, 0.308, 6.424], [10.6, 6.425, 3.686], [9.238, 7.989, 8.605], [3.19, 7.088, 6.773], [1.768, 8.455, 4.736], [0.768, 1.419, 6.46], [2.652, 5.539, 9.19], [2.59, 0.005, 0.876], [10.18, 9.062, 3.035], [5.696, 5.596, 1.291], [1.475, 8.535, 8.359], [0.573, 8.763, 0.113], [2.848, 5.088, 1.052], [2.938, 10.525, 3.648], [2.677, 5.437, 4.418], [3.794, 7.884, 10.473], [5.948, 0.998, 8.341], [6.452, 8.297, 0.337], [0.333, 1.034, 3.914], [7.585, 9.973, 9.248], [3.567, 2.301, 3.955], [4.299, 4.608, 6.742]], "Ti": [[6.649, 0.43, 4.669], [4.027, 6.219, 5.52], [3.126, 8.594, 3.458], [9.564, 0.64, 2.479], [9.064, 6.197, 8.614], [4.238, 0.703, 7.602]]}}, "run_times": ["melt and quench on the learned potential PET-MAD-S 1.6 (with VASP's single points, to correct its pressure), 6 runs (99 to 102 atoms): 4,726 to 9,764 s each on 4 vCPUs (AMD EPYC, Intel Xeon).", "r²SCAN+rVV10 relaxation in VASP, 6 runs (99 to 102 atoms): 423 to 1,120 s each on 16 vCPUs (AMD EPYC, Intel Xeon).", "r²SCAN response to a field in VASP, 4 runs (99 to 102 atoms): 1,260 to 2,287 s each on 16 vCPUs (AMD EPYC).", "r²SCAN+rVV10 force constants in VASP, 4 runs (99 to 102 atoms): 701 to 1,479 s each on 16 vCPUs (AMD EPYC, Intel Xeon).", "r²SCAN+rVV10 elastic constants in VASP, 6 runs (99 to 102 atoms): 1,144 to 3,118 s each on 16 vCPUs (AMD EPYC, Intel Xeon).", "HSE06 levels in VASP, 4 runs (99 to 102 atoms): 203 to 546 s each on 16 vCPUs (AMD EPYC, Intel Xeon).", "r²SCAN optical spectrum in VASP, 4 runs (99 to 102 atoms): 660 to 1,753 s each on 16 vCPUs (AMD EPYC, Intel Xeon)."]}